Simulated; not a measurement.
{"formula": "BaInSi", "space_group": "Imma", "property": "optical response and colour of a metal", "method": {"name": "r²SCAN", "program": "dft", "known_error": "In our tests on 21 metals, its reflectance near 633 nm missed the measured one by 4 percentage points in the median, but by 19 to 28 in copper, TiN and AuAl₂, and in an earlier test by 38 in VN."}, "notes": ["The spectrum is that of independent particles, without local fields or spin–orbit coupling. The free electrons' damping isn't calculated, but taken as 0.1 eV. The transitions between bands are smeared by 0.1 eV, and their lifetimes, which would smooth peaks and dips, are left out.", "A reflectance is a flat surface's at normal incidence, and the colour is that of its mirror reflection in daylight. They and ε are means over polarisations. The film is free-standing and has that mean ε, and the sunlight is AM1.5G. The sphere is far smaller than the wavelength, and a value for a range is a mean over photon energy. The dip is the lowest clear local minimum from 390 to 750 nm, and its place is only rough.", "The lowest plasmon is taken as the first energy at which ε₁ rises through zero with an ε₂ under 2, or under 5 if that zero is sharp. The strongest peak of energy loss can lie far higher. Over 8 eV ε₁ often grazes zero, so the plasmon can be many eV wide, and another zero could have counted. Its energy hasn't been tested against measurement."], "values": {"unscreened_plasma_energy_of_free_electrons_eV": 3.79, "least_unscreened_plasma_energy_over_polarisations_eV": 2.79, "polarisation_of_plasmon_and_onset": "along a", "lowest_plasmon_eV": 11.02, "interband_onset_eV": null, "reflectance_percent": {"450 nm": 41, "550 nm": 40, "633 nm": 42, "650 nm": 42}, "permittivity_at_633_nm": {"ε1": 2.0, "ε2": 11}, "dip_in_reflectance": {"wavelength_nm": 580, "reflectance_percent": 39}, "interband_ε2": {"0.5 eV": 32, "0.75 eV": 25, "1 eV": 21, "1.25 eV": 17, "1.5 eV": 14, "2 eV": 10, "3 eV": 13, "5 eV": 6.7}, "colour_CIELAB": {"L*": 70, "a*": 0, "b*": -1, "C*": 1}, "sunlight_absorbed_by_an_opaque_piece_percent": 49, "daylight_through_a_10_nm_film_percent": 37, "width_of_hyperbolic_range_eV": 0.0, "absorption_of_a_small_sphere_in_water_um2_per_um3": {"400 to 700 nm": 17, "700 to 1350 nm": 8.9}, "mean_interband_ε2_from_800_to_2500_nm": 21}, "structure": {"cell": {"a": 4.092, "b": 5.27, "c": 16.13}, "sites": [["Ba", "4e", 0, 0.25, 0.1413], ["In", "4e", 0, 0.25, 0.5436], ["Si", "4e", 0, 0.25, 0.71]], "relaxed_in": "r²SCAN", "starting_structure": "a calculated one from the Alexandria database"}, "ground_state": {"method": "r²SCAN", "program": "dft", "energy_above_hull_meV_per_atom": 53, "magnetic_order": "none"}, "notes_on_the_results": {"notes": ["The free electrons' plasma energy is 3.79 eV (5.2 along a, 2.8 along b and 3.0 along c). The plasmon is given for light polarised along a, where the crystal conducts best. That polarisation's ε₁ first rises through zero at 2.22 eV, but with an ε₂ of 8.5 that is too damped to count as a plasmon. The lowest zero that is sharp, or has little loss, is the plasmon at 11.02 eV.", "Up to 8 eV, the mean ε₂ of the transitions between bands has a local peak of 14 at 3.2 eV. For light polarised along a, the ε₂ of the transitions between bands is already over 1 at 0.3 eV, the lowest energy that is looked at, so no onset is given. A clear window, in which it stays under 1 just above the plasmon, is looked for only where the plasmon lies under 5 eV.", "At 633 nm, by axis, ε is −2.3 + 9.7i along a, 3.0 + 9.8i along b and 5.2 + 12i along c. Depending on the polarisation, it reflects 47% along a, 37% along b and 40% along c, a contrast of 10 points.", "The absorption of a small sphere of it in water has no strong, clear peak between 0.5 and 5 eV, but rises to 83 μm² per μm³ by 5 eV. The sphere's plasmon needs ε₁ near −3.5 and a small ε₂.", "From 1.51 eV to 2.22 eV, ε₁ is negative for one polarisation and positive for another, and that is the widest of several such stretches. But to count as hyperbolic it has to be larger in size than ε₂ in both, and no such range is 0.05 eV wide. Within that stretch it comes nearest at 1.84 eV, where ε is −2.7 + 11i along a, 2.4 + 9.8i along b and 3.4 + 13i along c."]}, "run_times": {"this_property": ["r²SCAN single point with independent-particle optics (6 atoms, 384 k-points, 86 bands, k·p interpolation between the k-points): 69 s on 4 vCPUs (AMD EPYC)."]}}